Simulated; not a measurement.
{"formula": "Ba3Si6O12N2", "space_group": "P-3", "property": "refractive index and optical absorption", "method": {"name": "r²SCAN by independent particles, moved to HSE06's gap, without excitons, local fields, phonons or spin–orbit coupling", "program": "dft", "known_error": "In our tests on 54 crystals with direct gaps over 1.2 eV, it missed the refractive index measured below the gap by 3% on average, while Abbe numbers were about a quarter too high, and absorption near the edge was often only half the measured."}, "notes": ["The onsets share the error of HSE06's gap. In our tests on 19 crystals other than halides to which it gave over 6 eV, HSE06 missed the measured gap, mostly an edge of absorption, by 0.65 eV on average, and was usually too narrow.", "The remaining notes are on the crystal's structure and ground state.", "The gap in r²SCAN is typically 20 to 30% too narrow, by our tests."], "structure": {"cell": {"a": 7.521, "c": 6.487}, "sites": [["Ba", "1a", 0, 0, 0], ["Ba", "2d", "1/3", "2/3", 0.102], ["Si", "6g", 0.1713, 0.4068, 0.6103], ["O", "6g", 0.0154, 0.3178, 0.4101], ["O", "6g", 0.0615, 0.3607, 0.8284], ["N", "2d", "1/3", "2/3", 0.5648]], "relaxed_in": "r²SCAN", "starting_structure": "a calculated one from the Materials Project"}, "values": {"refractive_index_at_long_wavelengths": 1.7, "electronic_permittivity": 2.89, "refractive_index_at_589_nm": 1.72, "refractive_index_at_589_nm_by_polarisation": {"across c": 1.71, "along c": 1.72}, "birefringence_at_long_wavelengths": 0.012, "birefringence_at_589_nm": 0.013, "abbe_number": 67, "onset_of_direct_absorption_at_1_per_μm_eV": 7.14, "onset_above_band_gap_eV": 0.79, "onset_of_direct_absorption_at_10_per_μm_eV": 8.04, "direct_absorption_at_589_nm_per_μm": 0, "efficiency_of_an_ideal_solar_cell_0.5_μm_thick_by_direct_absorption_percent": 0.0}, "ground_state": {"method": "r²SCAN", "program": "dft", "energy_above_hull_meV_per_atom": 0, "magnetic_order": "none"}, "notes_on_the_results": {"notes": ["Every transition is moved up by 1.02 eV, which makes the least direct gap 6.61 eV, as in HSE06. The band gap in HSE06 is 6.35 eV, and without phonons nothing is absorbed between the two.", "The transition across r²SCAN's least direct gap, at Γ, is weak: its Kane energy 2|p|²/m is 0.04 eV, as a mean over polarisations (0.00 across c and 0.11 along c). The first transition at that point whose mean Kane energy is 1 eV or more lies 0.50 eV higher.", "Direct absorption that is under 1 per μm, but can still matter in a thick piece, begins at the least direct gap of 6.61 eV.", "Some polarisation reaches 1 per μm at 7.13 eV, and at 7.49 eV all of them do, a spread of 0.37 eV. By axis, it is first reached at 7.13 eV across c and 7.49 eV along c.", "Up to 14 eV, the mean ε₂, smoothed, has peaks of 3.6 at 9.8 eV, 3.4 at 10.9 eV, 3.4 at 12.0 eV and 3.4 at 13.1 eV."]}, "run_times": {"this_property": ["HSE06 single point with band energies (23 atoms, 18 k-points, bands at 1 k-point): 28 s on 16 vCPUs (AMD EPYC).", "r²SCAN single point with independent-particle optics, 2 runs (23 atoms, 80 k-points): 24 s (1 k-point for the optics, 63 empty bands) and 7.6 min (89 empty bands) on 4 vCPUs.", "Together these used 39 vCPU-minutes."]}}